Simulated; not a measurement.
{"series": "added O, on Ge(100)-(2×1), with one H on each dimer atom", "what_changes": "the coverage", "about": "These values are gathered from the members' own records, and the series may have further members that aren't given here. A pair of members is compared in the methods that have both. The methods disagree on it if two put it in opposite orders, each by more than any stated margin, and it's otherwise too close to tell if one is within that margin. Signs are counted likewise. A percentage is null where the mean size is within the margin. Agreement between methods doesn't show that they're right.", "quantities": [{"quantity": "the mean energy of 1/2 O₂(g) → O(surface), in eV", "methods_and_checks": ["r²SCAN+rVV10, on the lowest structures that a search on learned potentials and DFT's relaxations found. A mean or a change counts from the starting surface. RPBE, rev-vdW-DF2 and HSE06 are single points on the r²SCAN+rVV10 structures and lattice, and of those only rev-vdW-DF2 has dispersion. The cell keeps the untreated lattice, so a modified layer can be strained. Energies have no zero-point, thermal or spin–orbit terms, and none is a barrier. Against measurements, r²SCAN+rVV10 overbound atoms on metals by a mean 12% of their bonds (28% for halogens), where RPBE erred by 5%, and its shifts of levels were off by 38%. Both missed our marks. No binding energy was checked on a semiconductor."], "members": [{"member": "0.8 per nm², or 1/8 for each (1×1) cell of the unreconstructed face", "note": "The added atoms lie on the surface, and break none of its back bonds.", "r²SCAN+rVV10": -2.5, "RPBE": -2.21, "rev-vdW-DF2": -2.44, "HSE06": -2.43}, {"member": "1.6 per nm², or 1/4 for each (1×1) cell of the unreconstructed face", "note": "Back bonds broken in the cell: 1. Added atoms that lie beneath a neighbour: 0.", "r²SCAN+rVV10": -2.62, "RPBE": -2.24, "rev-vdW-DF2": -2.53, "HSE06": -2.49}, {"member": "3.1 per nm², or 1/2 for each (1×1) cell of the unreconstructed face", "note": "Back bonds broken in the cell: 1. Added atoms that lie beneath a neighbour: 0.", "r²SCAN+rVV10": -2.67, "RPBE": -2.36, "rev-vdW-DF2": -2.61, "HSE06": -2.57}, {"member": "6.3 per nm², or 1 for each (1×1) cell of the unreconstructed face", "note": "Back bonds broken in the cell: 3. Added atoms that lie beneath a neighbour: 0.", "r²SCAN+rVV10": -2.7, "RPBE": -2.33, "rev-vdW-DF2": -2.62, "HSE06": -2.58}, {"member": "12.5 per nm², or 2 for each (1×1) cell of the unreconstructed face", "note": "Back bonds broken in the cell: 12. Added atoms that lie beneath a neighbour: 2. Atoms other than H, N, O, S and halogens that lie over 1.2 Å from the starting places that they best match: 8 Ge (up to 2.5 Å). With so many moved, another matching of the atoms could give far fewer broken and new bonds. New bonds among the surface's own atoms: 4 Ge–Ge.", "r²SCAN+rVV10": -2.74, "RPBE": -2.35, "rev-vdW-DF2": -2.64, "HSE06": -2.62}, {"member": "18.8 per nm², or 3 for each (1×1) cell of the unreconstructed face", "note": "Back bonds broken in the cell: 18. Added atoms that lie beneath a neighbour: 6. Atoms other than H, N, O, S and halogens that lie over 1.2 Å from the starting places that they best match: 8 Ge (up to 3.0 Å; 6 lifted by over 1.5 Å, and at most 1.7). With so many moved, another matching of the atoms could give far fewer broken and new bonds. New bonds among the surface's own atoms: 2 Ge–Ge.", "r²SCAN+rVV10": -2.7, "RPBE": -2.28, "rev-vdW-DF2": -2.57, "HSE06": -2.58}], "agreement": {"margin": 0.03, "all methods": {"on_each_member's_sign": {"agree": 6, "disagree": 0}, "on_each_pair's_order": {"agree": 9, "disagree": 0, "too_close_to_tell": 6}}, "RPBE against r²SCAN+rVV10": {"on_each_member's_sign": {"agree": 6, "disagree": 0}, "on_each_pair's_order": {"agree": 9, "disagree": 0, "too_close_to_tell": 6}, "mean_difference": 0.36, "mean_absolute_difference_as_percent_of_the_mean_size": 13.6, "mean_absolute_difference_in_changes_between_members_as_percent_of_their_mean_size": 61.2}, "rev-vdW-DF2 against r²SCAN+rVV10": {"on_each_member's_sign": {"agree": 6, "disagree": 0}, "on_each_pair's_order": {"agree": 10, "disagree": 0, "too_close_to_tell": 5}, "mean_difference": 0.0867, "mean_absolute_difference_as_percent_of_the_mean_size": 3.3, "mean_absolute_difference_in_changes_between_members_as_percent_of_their_mean_size": 32.7}, "HSE06 against r²SCAN+rVV10": {"on_each_member's_sign": {"agree": 6, "disagree": 0}, "on_each_pair's_order": {"agree": 12, "disagree": 0, "too_close_to_tell": 3}, "mean_difference": 0.11, "mean_absolute_difference_as_percent_of_the_mean_size": 4.1, "mean_absolute_difference_in_changes_between_members_as_percent_of_their_mean_size": 24.5}}}, {"quantity": "the rise of the vacuum level over the slab's inside, in eV", "methods_and_checks": [{"for": ["0.8 per nm², or 1/8 for each (1×1) cell of the unreconstructed face"], "about": "r²SCAN+rVV10, on the lowest structures that a search on learned potentials and DFT's relaxations found. A mean or a change counts from the starting surface. RPBE, rev-vdW-DF2 and HSE06 are single points on the r²SCAN+rVV10 structures and lattice, and of those only rev-vdW-DF2 has dispersion. The cell keeps the untreated lattice, so a modified layer can be strained. Energies have no zero-point, thermal or spin–orbit terms, and none is a barrier. Against measurements, r²SCAN+rVV10 overbound atoms on metals by a mean 12% of their bonds (28% for halogens), where RPBE erred by 5%, and its shifts of levels were off by 38%. Both missed our marks. No binding energy was checked on a semiconductor."}, {"for": ["1.6 per nm², or 1/4 for each (1×1) cell of the unreconstructed face", "3.1 per nm², or 1/2 for each (1×1) cell of the unreconstructed face", "6.3 per nm², or 1 for each (1×1) cell of the unreconstructed face", "12.5 per nm², or 2 for each (1×1) cell of the unreconstructed face", "18.8 per nm², or 3 for each (1×1) cell of the unreconstructed face"], "about": "r²SCAN+rVV10, on the lowest structures that a search on learned potentials and DFT's relaxations found. A mean or a change counts from the starting surface. RPBE, rev-vdW-DF2 and HSE06 are single points on the r²SCAN+rVV10 structures and lattice, and of those only rev-vdW-DF2 has dispersion. The cell keeps the untreated lattice, so a modified layer can be strained. Energies have no zero-point, thermal or spin–orbit terms, and none is a barrier. Against measurements, r²SCAN+rVV10 overbound atoms on metals by a mean 12% of their bonds (28% for halogens), where RPBE erred by 5%, and its shifts of levels were off by 38%. Both missed our marks. No binding energy was checked on a semiconductor. A rebuilt layer's shift of levels depends on the structure that its search ended in, which all the methods share. In 76 such layers a second search moved it by a mean 22% (0.24 eV) in r²SCAN+rVV10, and by up to 2 eV, with a change of sign. It moved 78 plain overlayers' shifts by a mean 4%, and seven of those by 0.05 to 0.5 eV."}], "members": [{"member": "0.8 per nm², or 1/8 for each (1×1) cell of the unreconstructed face", "r²SCAN+rVV10": 0.02, "RPBE": 0.01, "rev-vdW-DF2": 0.01, "HSE06": 0.03}, {"member": "1.6 per nm², or 1/4 for each (1×1) cell of the unreconstructed face", "r²SCAN+rVV10": 0.06, "RPBE": 0.05, "rev-vdW-DF2": 0.06, "HSE06": 0.08}, {"member": "3.1 per nm², or 1/2 for each (1×1) cell of the unreconstructed face", "r²SCAN+rVV10": 0.21, "RPBE": 0.17, "rev-vdW-DF2": 0.19, "HSE06": 0.25}, {"member": "6.3 per nm², or 1 for each (1×1) cell of the unreconstructed face", "r²SCAN+rVV10": 0.71, "RPBE": 0.63, "rev-vdW-DF2": 0.67, "HSE06": 0.8}, {"member": "12.5 per nm², or 2 for each (1×1) cell of the unreconstructed face", "r²SCAN+rVV10": 1.65, "RPBE": 1.52, "rev-vdW-DF2": 1.62, "HSE06": 1.75}, {"member": "18.8 per nm², or 3 for each (1×1) cell of the unreconstructed face", "r²SCAN+rVV10": 1.69, "RPBE": 1.54, "rev-vdW-DF2": 1.64, "HSE06": 1.81}], "agreement": {"margin": 0.03, "all methods": {"on_each_member's_sign": {"agree": 5, "disagree": 0, "too_close_to_tell": 1}, "on_each_pair's_order": {"agree": 14, "disagree": 0, "too_close_to_tell": 1}}, "RPBE against r²SCAN+rVV10": {"on_each_member's_sign": {"agree": 5, "disagree": 0, "too_close_to_tell": 1}, "on_each_pair's_order": {"agree": 14, "disagree": 0, "too_close_to_tell": 1}, "mean_difference": -0.07, "mean_absolute_difference_as_percent_of_the_mean_size": 9.7, "mean_absolute_difference_in_changes_between_members_as_percent_of_their_mean_size": 8.1}, "rev-vdW-DF2 against r²SCAN+rVV10": {"on_each_member's_sign": {"agree": 5, "disagree": 0, "too_close_to_tell": 1}, "on_each_pair's_order": {"agree": 14, "disagree": 0, "too_close_to_tell": 1}, "mean_difference": -0.025, "mean_absolute_difference_as_percent_of_the_mean_size": 3.5, "mean_absolute_difference_in_changes_between_members_as_percent_of_their_mean_size": 2.6}, "HSE06 against r²SCAN+rVV10": {"on_each_member's_sign": {"agree": 5, "disagree": 0, "too_close_to_tell": 1}, "on_each_pair's_order": {"agree": 15, "disagree": 0}, "mean_difference": 0.0633, "mean_absolute_difference_as_percent_of_the_mean_size": 8.8, "mean_absolute_difference_in_changes_between_members_as_percent_of_their_mean_size": 6.2}}}, {"quantity": "the energy to take off Ge(g), in eV", "methods_and_checks": ["r²SCAN+rVV10. Each value is one local removal from the lowest structure that a search found, with ligands from within 5 Å. What stays behind was only relaxed, so a value is an upper bound, and can jump by several eV between members with the atom that was within reach and how well its hole heals. All the methods share those structures, so their agreement doesn't make such a jump a trend in etching. None has been checked against a measurement. RPBE, rev-vdW-DF2 and HSE06 are single points on the r²SCAN+rVV10 structures and lattice, and of those only rev-vdW-DF2 has dispersion. The cell keeps the untreated lattice, so a modified layer can be strained. Energies have no zero-point, thermal or spin–orbit terms, and none is a barrier."], "members": [{"member": "0.8 per nm², or 1/8 for each (1×1) cell of the unreconstructed face", "note": "Bonds cut: 3 Ge–Ge and 1 Ge–O. With the rest in its lowest known form it would be 5.24 eV in r²SCAN+rVV10.", "r²SCAN+rVV10": 5.36, "RPBE": 4.18, "rev-vdW-DF2": 4.71, "HSE06": 5.15}, {"member": "3.1 per nm², or 1/2 for each (1×1) cell of the unreconstructed face", "note": "Bonds cut: 2 Ge–Ge and 2 Ge–O.", "r²SCAN+rVV10": 4.68, "RPBE": 3.82, "rev-vdW-DF2": 4.25, "HSE06": 4.43}, {"member": "12.5 per nm², or 2 for each (1×1) cell of the unreconstructed face", "note": "Bonds cut: 1 Ge–Ge and 3 Ge–O.", "r²SCAN+rVV10": 6.06, "RPBE": 5.28, "rev-vdW-DF2": 5.66, "HSE06": 5.91}, {"member": "18.8 per nm², or 3 for each (1×1) cell of the unreconstructed face", "note": "Bonds cut: 1 Ge–Ge and 3 Ge–O.", "r²SCAN+rVV10": 5.53, "RPBE": 4.89, "rev-vdW-DF2": 5.26, "HSE06": 5.48}], "agreement": {"margin": 0.03, "all methods": {"on_each_member's_sign": {"agree": 4, "disagree": 0}, "on_each_pair's_order": {"agree": 6, "disagree": 0}}, "RPBE against r²SCAN+rVV10": {"on_each_member's_sign": {"agree": 4, "disagree": 0}, "on_each_pair's_order": {"agree": 6, "disagree": 0}, "mean_difference": -0.865, "mean_absolute_difference_as_percent_of_the_mean_size": 16.0, "mean_absolute_difference_in_changes_between_members_as_percent_of_their_mean_size": 39.4}, "rev-vdW-DF2 against r²SCAN+rVV10": {"on_each_member's_sign": {"agree": 4, "disagree": 0}, "on_each_pair's_order": {"agree": 6, "disagree": 0}, "mean_difference": -0.438, "mean_absolute_difference_as_percent_of_the_mean_size": 8.1, "mean_absolute_difference_in_changes_between_members_as_percent_of_their_mean_size": 27.1}, "HSE06 against r²SCAN+rVV10": {"on_each_member's_sign": {"agree": 4, "disagree": 0}, "on_each_pair's_order": {"agree": 6, "disagree": 0}, "mean_difference": -0.165, "mean_absolute_difference_as_percent_of_the_mean_size": 3.1, "mean_absolute_difference_in_changes_between_members_as_percent_of_their_mean_size": 15.3}}}, {"quantity": "the energy to take off GeO(g), in eV", "methods_and_checks": ["r²SCAN+rVV10. Each value is one local removal from the lowest structure that a search found, with ligands from within 5 Å. What stays behind was only relaxed, so a value is an upper bound, and can jump by several eV between members with the atom that was within reach and how well its hole heals. All the methods share those structures, so their agreement doesn't make such a jump a trend in etching. None has been checked against a measurement. RPBE, rev-vdW-DF2 and HSE06 are single points on the r²SCAN+rVV10 structures and lattice, and of those only rev-vdW-DF2 has dispersion. The cell keeps the untreated lattice, so a modified layer can be strained. Energies have no zero-point, thermal or spin–orbit terms, and none is a barrier."], "members": [{"member": "0.8 per nm², or 1/8 for each (1×1) cell of the unreconstructed face", "note": "Bonds cut: 3 Ge–Ge, 1 Ge–H, 1 Ge–O and 1 O–H. It had none of its 1 ligand, and took 1 from other atoms.", "r²SCAN+rVV10": 3.79, "RPBE": 2.43, "rev-vdW-DF2": 2.93, "HSE06": 3.7}, {"member": "1.6 per nm², or 1/4 for each (1×1) cell of the unreconstructed face", "note": "Bonds cut: 2 Ge–Ge, 1 Ge–O and 1 O–H. It had 1 of its 1 ligand already.", "r²SCAN+rVV10": 3.89, "RPBE": 2.81, "rev-vdW-DF2": 3.23, "HSE06": 3.73}, {"member": "3.1 per nm², or 1/2 for each (1×1) cell of the unreconstructed face", "note": "Bonds cut: 1 O–H, 2 Ge–Ge and 1 Ge–O. It had 1 of its 1 ligand already.", "r²SCAN+rVV10": 4.02, "RPBE": 2.98, "rev-vdW-DF2": 3.41, "HSE06": 3.86}, {"member": "6.3 per nm², or 1 for each (1×1) cell of the unreconstructed face", "note": "Bonds cut: 2 Ge–Ge, 1 Ge–O and 1 O–H. It had 1 of its 1 ligand already.", "r²SCAN+rVV10": 3.94, "RPBE": 2.9, "rev-vdW-DF2": 3.3, "HSE06": 3.77}, {"member": "12.5 per nm², or 2 for each (1×1) cell of the unreconstructed face", "note": "Bonds cut: 1 Ge–Ge, 2 Ge–O and 1 O–H. It had 1 of its 1 ligand already.", "r²SCAN+rVV10": 4.89, "RPBE": 3.42, "rev-vdW-DF2": 3.94, "HSE06": 4.73}, {"member": "18.8 per nm², or 3 for each (1×1) cell of the unreconstructed face", "note": "Bonds cut: 3 Ge–O and 1 O–H. It had 1 of its 1 ligand already.", "r²SCAN+rVV10": 4.02, "RPBE": 3.02, "rev-vdW-DF2": 3.39, "HSE06": 4.04}], "agreement": {"margin": 0.03, "all methods": {"on_each_member's_sign": {"agree": 6, "disagree": 0}, "on_each_pair's_order": {"agree": 13, "disagree": 0, "too_close_to_tell": 2}}, "RPBE against r²SCAN+rVV10": {"on_each_member's_sign": {"agree": 6, "disagree": 0}, "on_each_pair's_order": {"agree": 14, "disagree": 0, "too_close_to_tell": 1}, "mean_difference": -1.16, "mean_absolute_difference_as_percent_of_the_mean_size": 28.5, "mean_absolute_difference_in_changes_between_members_as_percent_of_their_mean_size": 56.1}, "rev-vdW-DF2 against r²SCAN+rVV10": {"on_each_member's_sign": {"agree": 6, "disagree": 0}, "on_each_pair's_order": {"agree": 14, "disagree": 0, "too_close_to_tell": 1}, "mean_difference": -0.725, "mean_absolute_difference_as_percent_of_the_mean_size": 17.7, "mean_absolute_difference_in_changes_between_members_as_percent_of_their_mean_size": 40.4}, "HSE06 against r²SCAN+rVV10": {"on_each_member's_sign": {"agree": 6, "disagree": 0}, "on_each_pair's_order": {"agree": 13, "disagree": 0, "too_close_to_tell": 2}, "mean_difference": -0.12, "mean_absolute_difference_as_percent_of_the_mean_size": 3.1, "mean_absolute_difference_in_changes_between_members_as_percent_of_their_mean_size": 19.4}}}, {"quantity": "the mean energy of H₂O(g) → O(surface) + H₂(g), with the RPA, in eV", "methods_and_checks": ["r²SCAN+rVV10, as for the other mean energy. The RPA is exact exchange and the random-phase approximation's correlation on PBEsol's orbitals, in the DFT code, as single points without spin on the r²SCAN+rVV10 structures, and rSE adds renormalised single excitations. The slabs have one shifted k-point, or 2×2 where that needed a large correction, and 10 Å or more of vacuum, and the response a cutoff of 200 eV, with the DFT code's own corrections for the mesh and that cutoff. A 2×2 mesh moved three such energies by at most 2%, and six with large corrections by 1 to 22% (about 0.02 eV at most). 400 eV moved three on Si(100) by about 1%. These values haven't been checked against measurements."], "members": [{"member": "0.8 per nm², or 1/8 for each (1×1) cell of the unreconstructed face", "r²SCAN+rVV10": -0.02, "RPA": -0.0, "RPA+rSE": -0.18}, {"member": "1.6 per nm², or 1/4 for each (1×1) cell of the unreconstructed face", "r²SCAN+rVV10": -0.14, "RPA": -0.13, "RPA+rSE": -0.41}, {"member": "3.1 per nm², or 1/2 for each (1×1) cell of the unreconstructed face", "r²SCAN+rVV10": -0.18, "RPA": -0.17, "RPA+rSE": -0.39}, {"member": "6.3 per nm², or 1 for each (1×1) cell of the unreconstructed face", "r²SCAN+rVV10": -0.22, "RPA": -0.2, "RPA+rSE": -0.46}, {"member": "12.5 per nm², or 2 for each (1×1) cell of the unreconstructed face", "r²SCAN+rVV10": -0.26, "RPA": -0.23, "RPA+rSE": -0.48}, {"member": "18.8 per nm², or 3 for each (1×1) cell of the unreconstructed face", "r²SCAN+rVV10": -0.22, "RPA": -0.2, "RPA+rSE": -0.46}], "agreement": {"margin": 0.03, "all methods": {"on_each_member's_sign": {"agree": 5, "disagree": 0, "too_close_to_tell": 1}, "on_each_pair's_order": {"agree": 9, "disagree": 0, "too_close_to_tell": 6}}, "RPA against r²SCAN+rVV10": {"on_each_member's_sign": {"agree": 5, "disagree": 0, "too_close_to_tell": 1}, "on_each_pair's_order": {"agree": 10, "disagree": 0, "too_close_to_tell": 5}, "mean_difference": 0.0183, "mean_absolute_difference_as_percent_of_the_mean_size": 10.6, "mean_absolute_difference_in_changes_between_members_as_percent_of_their_mean_size": 8.8}, "RPA+rSE against r²SCAN+rVV10": {"on_each_member's_sign": {"agree": 5, "disagree": 0, "too_close_to_tell": 1}, "on_each_pair's_order": {"agree": 11, "disagree": 0, "too_close_to_tell": 4}, "mean_difference": -0.223, "mean_absolute_difference_as_percent_of_the_mean_size": 128.8, "mean_absolute_difference_in_changes_between_members_as_percent_of_their_mean_size": 44.6}}}, {"quantity": "the energy to take off GeH(g), in eV", "methods_and_checks": ["r²SCAN+rVV10. Each value is one local removal from the lowest structure that a search found, with ligands from within 5 Å. What stays behind was only relaxed, so a value is an upper bound, and can jump by several eV between members with the atom that was within reach and how well its hole heals. All the methods share those structures, so their agreement doesn't make such a jump a trend in etching. None has been checked against a measurement. RPBE, rev-vdW-DF2 and HSE06 are single points on the r²SCAN+rVV10 structures and lattice, and of those only rev-vdW-DF2 has dispersion. The cell keeps the untreated lattice, so a modified layer can be strained. Energies have no zero-point, thermal or spin–orbit terms, and none is a barrier."], "members": [{"member": "1.6 per nm², or 1/4 for each (1×1) cell of the unreconstructed face", "note": "Bonds cut: 2 Ge–Ge and 1 Ge–O. It had 1 of its 1 ligand already.", "r²SCAN+rVV10": 5.21, "RPBE": 4.14, "rev-vdW-DF2": 4.65, "HSE06": 4.97}, {"member": "6.3 per nm², or 1 for each (1×1) cell of the unreconstructed face", "note": "Bonds cut: 2 Ge–Ge and 1 Ge–O. It had 1 of its 1 ligand already.", "r²SCAN+rVV10": 5.21, "RPBE": 4.08, "rev-vdW-DF2": 4.6, "HSE06": 4.95}], "agreement": {"margin": 0.03, "all methods": {"on_each_member's_sign": {"agree": 2, "disagree": 0}, "on_each_pair's_order": {"agree": 0, "disagree": 0, "too_close_to_tell": 1}}, "RPBE against r²SCAN+rVV10": {"on_each_member's_sign": {"agree": 2, "disagree": 0}, "on_each_pair's_order": {"agree": 0, "disagree": 0, "too_close_to_tell": 1}, "mean_difference": -1.1, "mean_absolute_difference_as_percent_of_the_mean_size": 21.1, "mean_absolute_difference_in_changes_between_members_as_percent_of_their_mean_size": null}, "rev-vdW-DF2 against r²SCAN+rVV10": {"on_each_member's_sign": {"agree": 2, "disagree": 0}, "on_each_pair's_order": {"agree": 0, "disagree": 0, "too_close_to_tell": 1}, "mean_difference": -0.585, "mean_absolute_difference_as_percent_of_the_mean_size": 11.2, "mean_absolute_difference_in_changes_between_members_as_percent_of_their_mean_size": null}, "HSE06 against r²SCAN+rVV10": {"on_each_member's_sign": {"agree": 2, "disagree": 0}, "on_each_pair's_order": {"agree": 0, "disagree": 0, "too_close_to_tell": 1}, "mean_difference": -0.25, "mean_absolute_difference_as_percent_of_the_mean_size": 4.8, "mean_absolute_difference_in_changes_between_members_as_percent_of_their_mean_size": null}}}]}